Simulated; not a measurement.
{"formula": "Tm5NiPb3", "space_group": "P6_3/mcm", "property": "plasma frequency and Fermi velocity", "method": {"name": "r²SCAN", "program": "Our DFT code and BoltzTraP2 26.3.1", "known_error": "In our tests on 28 metals, its plasma frequencies missed the measured ones by 13% in the median and were mostly too high, most of all in the magnets Fe and FeSn, at 1.7 and 2.6 times the measured."}, "notes": ["BoltzTraP2 interpolated the bands from 720 irreducible k-points. The sums over the Fermi surface are at 300 K, without spin–orbit coupling. The plasma frequency is Drude's, unscreened. All electrons are taken to have one mean free path λ, which isn't calculated. Correlations that make electrons heavier are left out.", "The remaining notes are on the crystal's structure and ground state.", "Tm is calculated as trivalent, with its 4f electrons held in the core, so their moment and levels are left out. Its PAW file is pslibrary's, regenerated with an added f projector that was set by agreement with VASP.", "The ground state's values with spin–orbit coupling are our DFT code's without it, plus the changes that VASP finds in r²SCAN, since our DFT code can't add it with our PAW files that hold 4f electrons in the core."], "values": {"plasma_frequency_eV": 2.47, "rms_fermi_velocity_1e5_m_per_s": 2.79, "resistivity_times_mean_free_path_1e-16_ohm_m2": 25.2, "lowest_plasma_frequency_eV": 1.96, "highest_plasma_frequency_eV": 3.25, "resistivity_times_mean_free_path_along_best_axis_1e-16_ohm_m2": 16.6, "resistivity_times_mean_free_path_along_worst_axis_1e-16_ohm_m2": 33.9}, "structure": {"cell": {"a": 8.968, "c": 6.6}, "sites": [["Tm", "4d", "1/3", "2/3", 0], ["Tm", "6g", 0.2357, 0, 0.25], ["Ni", "2b", 0, 0, 0], ["Pb", "6g", 0.5998, 0, 0.25]], "relaxed_in": "r²SCAN", "starting_structure": "a calculated one from the Materials Project"}, "ground_state": {"method": "r²SCAN", "program": "our DFT code", "energy_above_hull_meV_per_atom": 8, "magnetic_order_without_4f_moments": "none"}, "notes_on_the_results": {"notes": ["The plasma frequency is 1.96 eV in the ab plane and 3.25 along c, with a root mean square of 2.47. On their own k-mesh, these sums have 0.77 states per eV and atom at the Fermi level.", "The resistivity times λ is 33.9 × 10⁻¹⁶ Ω m² in the ab plane and 16.6 along c, with a harmonic mean of 25.2."]}, "run_times": {"this_property": ["Our DFT code, r²SCAN single point with band energies, 9 runs (18 atoms, 150 k-points): from 15 s (bands at 24 k-points) to 67 s (bands at 720 k-points) on 16 vCPUs (AMD EPYC), summing to 6.4 min.", "BoltzTraP2, band interpolation and Boltzmann transport, 5 runs (18 atoms): from 3 s (8 bands, 24 irreducible k-points) to 8 s (10 bands, 720 irreducible k-points) on 4 vCPUs (AMD EPYC), summing to 22 s.", "Together these used 1.7 vCPU-hours."]}}